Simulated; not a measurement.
{"formula": "ZnZrNb2O8", "space_group": "P2", "property": "point defect", "of": {"defect": "Zn vacancy"}, "method": {"name": "HSE06 supercell at one k-point, with the atoms held where r²SCAN left them after a search in PBEsol, and corrected for its size", "program": "VASP 6.6.1, with our DFT code for the band gap and the permittivities, and pydefect 0.10.1 for the correction"}, "notes": ["Charges from +4 to −2 were calculated, in a supercell of 96 atoms whose images lie 11.2 Å apart. There, at one mean-value k-point, away from Γ, VASP relaxed 58 defect structures with PBEsol, and then, with r²SCAN, the best at each charge that the defect held. A relaxation stops, often at its first step in the second functional, once it is predicted to gain under 4 meV more in the first or 8 meV in the second, and that gain is counted. One that runs out of steps may have up to 50 meV left. The size correction (after Kumagai and Oba) uses a static permittivity of 22 to 45 by axis.", "At a charge of 0 or above, the vacancy's holes can bond the anions around it in many ways. So further starting structures brought those anions together, or moved one towards the empty site. The most promising new structures, if any, were also relaxed in r²SCAN, and count where it finds them clearly lower. A still lower one isn't ruled out.", "Only the nearest neighbours are listed, so longer bonds may be left out.", "In such a compound of Nb, HSE06's gap may be too wide as well as too narrow, and the levels' depths err with it.", "The remaining notes are on the crystal's structure and ground state.", "In a wide-gap oxide of Ti, V, Nb, Ta, Mo or W, the gap in r²SCAN is typically 0 to 15% below the measured edge of absorption, by our tests."], "caution": "Some of these results are doubtful; see the notes after them.", "values": {"host_band_gap_eV": 4.86, "stable_charges": null, "transition_levels": [{"charges": "+3/+1", "above_valence_band_eV": null, "below_conduction_band_eV": null}, {"charges": "+1/-2", "above_valence_band_eV": 1.37, "below_conduction_band_eV": 3.48}]}, "structure": {"cell": {"a": 4.822, "b": 5.733, "c": 5.06, "beta": 91.12}, "sites": [["Zn", "1a", 0, 0, 0], ["Zr", "1b", 0, 0.3766, 0.5], ["Nb", "1c", 0.5, 0.5244, 0], ["Nb", "1d", 0.5, 0.8899, 0.5], ["O", "2e", 0.233, 0.0843, 0.3406], ["O", "2e", 0.2424, 0.3191, 0.838], ["O", "2e", 0.2771, 0.5901, 0.3168], ["O", "2e", 0.285, 0.8039, 0.8114]], "relaxed_in": "r²SCAN", "starting_structure": "a calculated one from the Materials Project"}, "ground_state": {"method": "r²SCAN", "program": "our DFT code", "energy_above_hull_meV_per_atom": 17, "magnetic_order": "none"}, "notes_on_the_results": {"notes": ["VASP then ran HSE06 on seven of the defect's structures and on the perfect cell, with the atoms held. Those are the states that were stable in r²SCAN or might become so, and the hybrid hasn't tested any other charge. The valence-band top is the perfect cell's highest level, moved by r²SCAN's step from its k-point to the true top, and the gap of 4.9 eV is HSE06's by our DFT code.", "The study in r²SCAN has these doubts. The closed shell at a charge of +2 came out unstable beside a stable open one, from whose structure it wasn't started. So a lower form or spin of it may have been missed, and its energy and levels aren't settled. The hybrid ran only on its structures, so a level beside a charge of +2 isn't settled here either.", "As the Fermi level rises through the gap, the defect's charge seems to go from +3 to +1, then −2. (+3/+1) isn't settled, and came out 1.28 eV above the valence-band top and 3.58 eV below the conduction-band bottom. It takes more than one electron at once (negative U), and there the charge +2 lies 0.19 eV higher. (+1/−2) lies 1.37 eV above the valence-band top and 3.48 eV below the conduction-band bottom. It takes more than one electron at once (negative U), and there the charge 0 lies 0.55 eV higher and −1 lies 0.29 eV higher.", "Counting from the valence-band top, the study from r²SCAN's energies, in the same gap, has (+4/+3) at 0.47 eV; (+3/−2) at 1.30 eV. Not all of that study's levels are settled.", "At a charge of −2, its 6 nearest O (at first 2.03 to 2.33 Å away) move by 0.1 to 0.3 Å outwards. At a charge of +1, with one unpaired electron and 72% of the atoms' spin on one O, one O atom nearby moves 2.2 Å, into the empty site, and then has 1 O at 1.33 Å. At a charge of +3, with one unpaired electron and 80% of the atoms' spin on two O, one O atom nearby moves 2.9 Å, into the empty site, and then has 2 O at 1.32 to 1.42 Å.", "At a charge of +4, HSE06 leaves a force of 2.1 eV/Å, net of any in the perfect cell, on an atom of a localised state that misses being stable by 0.11 eV, so that state might gain up to some tenths of an eV by relaxing."], "on_the_method": {"known_error": "This sort of defect wasn't checked systematically, but donors' levels deeper than 0.1 eV were 0.3 eV from measured ones on average, and anion vacancies' 0.5 eV."}}, "run_times": {"this_property": ["Our DFT code, r²SCAN single point (12 atoms, 72 k-points): 16 s on 4 vCPUs (Intel Xeon Platinum 8259CL).", "Our DFT code, HSE06 single point with band energies (12 atoms, 40 k-points, bands at 6 k-points): 50 s on 16 vCPUs (AMD EPYC).", "Our DFT code, r²SCAN single point with band energies (12 atoms, 144 k-points, bands at 4 k-points): 14 s on 4 vCPUs (AMD EPYC).", "Our DFT code, r²SCAN DFPT Γ-point phonons, permittivity and Born charges with their ground state (12 atoms, 72 k-points, further k-points of its own for the field's response): 29 s on 16 vCPUs (AMD EPYC).", "pydefect, finite-size charge corrections, 70 runs: 1 to 5 s each on 4 vCPUs (AMD EPYC), summing to 2.6 min.", "Its runs, timed or not, include those on the perfect crystal, and the semilocal search for the defect's structures."]}}